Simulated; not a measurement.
{"material": "CaPdIn4", "space_group": "Cmcm (63)", "method": "Plane-wave PAW DFT in our DFT code, on a perfect, fully ordered crystal, which may really be disordered, or stable only at another pressure or temperature. The main method, r²SCAN, relaxed it at 0 K within its space group, and searched its primitive cell for a lower electronic or magnetic state. Its Fermi surface is in r²SCAN, PBEsol, LAK (the meta-GGA of Lebeda, Aschebrock and Kümmel), HSE06 and r²SCAN with spin–orbit coupling, all from that structure and any moments, with no further search. Spin–orbit coupling is left out unless it's named. The interpolated bands were cut into sheets at a row of energies, for a thermal mean at 295 K, and Chambers's formula was summed over the electrons' semiclassical orbits on them, without magnetic breakdown. Except in any section on phonons, the scattering isn't calculated. Every state is assumed to have either the same mean free path λ or the same relaxation time, whose size then cancels from the weak-field Hall coefficient. In PBEsol and r²SCAN with spin–orbit coupling the sheets are the program's coarser ones, since the run with the usual ones failed. The Hall tensors for assumed scattering in PBEsol and r²SCAN with spin–orbit coupling, at 295 K, and any bands' parts of them, come instead from further runs, in which our own code summed the weak-field limit of Chambers's formula over the sheets' triangles, with no orbits. Those sheets were cut at the usual accuracy, though in PBEsol and r²SCAN with spin–orbit coupling without the program's optional refinement.", "definitions": "The Hall tensor R is that of E = (R B) × J, and is negative for electrons. Its mean is a third of its trace. The Hall density is 1/|eR|, from that mean, and counts the carriers only for a single round pocket. ρλ is the resistivity times an equal path, and its mean is that of the mean conductivity. The Hall mobility is the size of the mean R over the mean resistivity, so in an anisotropic metal it mixes directions. It's left out where the anisotropy is extreme, or puts it above the mobility for every choice of axes. The ballistic conductance is per area of the named plane. x lies along a, y in the plane of a and b, and z at right angles to both.", "tests": "Our tests, as shares of a Hall tensor's largest component (or of 0.5e-10 m³/C, if that is more), for assumed scattering: in the main method, finer meshes and sheets moved about 4,000 metals' tensors at 0 K by a median 0.3%, about one in 100 by over 10%, and the worst by 56%. Our own sum over the triangles stands in for the orbits where the usual sheets failed, where ρλ differs over tenfold between directions, or where the tensors at 0 and 295 K lie very far apart. In PBEsol, VASP with BoltzTraP2 repeated 131 cells of up to 8 atoms within a median 2.5% for equal paths and 5% for equal times, though a tenth were over about 20% off, and the worst 73%. The finer settings moved the mean transverse magnetoresistance at 100 T nm by a median 0.3% of itself and up to 20%, where it's over 0.001%. HSE06's k-mesh is twice as coarse as the others', and neither it nor the phonons' meshes were tested.", "lab_check": "Our Hall coefficients missed their lab check, which was fixed beforehand for equal paths. In 15 nonmagnetic compounds at room temperature, two of them silicides and none an aluminide, the main method's differed from the measured ones by a median 59%, with one sign wrong, and 5 of 14 elements' signs were wrong too. For equal times the compounds' differed by 57%, with no sign wrong. With the phonons' own scattering they differed by 39%, with no sign wrong, in the 14 that gave a value. Most of the measurements are of films or were read off figures, and three doubtful ones were left out. Other studies of three of our worst misses, which we looked for only afterwards, differ from those used by up to tenfold and lie nearer to ours, so these figures may overstate our errors up to twofold.", "doubts": ["Some of these results are doubtful; see the notes after them."], "with_the_phonons'_scattering": "Its phonons weren't calculated, so its stability is unchecked too.", "Hall_coefficient_at_295_K_for_assumed_scattering_1e-10_m3_C": {"r²SCAN": {"equal_mean_free_paths": {"field along a": 2.42, "field along b": 0.34, "field along c": 2.87, "mean": 1.88}, "equal_relaxation_times": {"field along a": 0.485, "field along b": 0.036, "field along c": 2.26, "mean": 0.927}}, "PBEsol": {"equal_mean_free_paths": {"field along a": 1.58, "field along b": 0.822, "field along c": 3.02, "mean": 1.81}, "equal_relaxation_times": {"field along a": 0.945, "field along b": 0.431, "field along c": 2.73, "mean": 1.37}}, "LAK": {"equal_mean_free_paths": {"field along a": 3.05, "field along b": 0.594, "field along c": 3.27, "mean": 2.31}, "equal_relaxation_times": {"field along a": 0.381, "field along b": -0.061, "field along c": 1.86, "mean": 0.726}}, "HSE06": {"equal_mean_free_paths": {"field along a": 2.19, "field along b": 0.182, "field along c": 3.34, "mean": 1.9}, "equal_relaxation_times": {"field along a": 0.136, "field along b": -0.189, "field along c": 2.4, "mean": 0.783}}, "r²SCAN with spin–orbit coupling": {"equal_mean_free_paths": {"field along a": 2.42, "field along b": 0.275, "field along c": 2.84, "mean": 1.85}, "equal_relaxation_times": {"field along a": 0.056, "field along b": 0.01, "field along c": 2.04, "mean": 0.704}}}, "its_mean_for_equal_paths": {"sign": "All 5 methods with a value have it positive, though they share that assumption.", "range_across_methods_1e-10_m3_C": 0.5, "as_percent_of_their_mean_size": 26.0}, "from_that_mean": {"r²SCAN": {"sign": "as of holes", "Hall_density_1e22_per_cm3": 3.32, "Hall_density_per_atom": 0.785, "Hall_mobility_for_each_nm_of_path_cm2_V_s": 1.15}, "PBEsol": {"sign": "as of holes", "Hall_density_1e22_per_cm3": 3.45, "Hall_density_per_atom": 0.816, "Hall_mobility_for_each_nm_of_path_cm2_V_s": 1.13}, "LAK": {"sign": "as of holes", "Hall_density_1e22_per_cm3": 2.71, "Hall_density_per_atom": 0.64, "Hall_mobility_for_each_nm_of_path_cm2_V_s": 1.41}, "HSE06": {"sign": "as of holes", "Hall_density_1e22_per_cm3": 3.28, "Hall_density_per_atom": 0.775, "Hall_mobility_for_each_nm_of_path_cm2_V_s": 1.17}, "r²SCAN with spin–orbit coupling": {"sign": "as of holes", "Hall_density_1e22_per_cm3": 3.38, "Hall_density_per_atom": 0.799, "Hall_mobility_for_each_nm_of_path_cm2_V_s": 1.11}}, "by_band_in_r²SCAN_for_equal_paths": {"about": "The bands near the Fermi level, upwards in energy, but for those with next to no part. Two that a screw axis sticks together on a face of the zone count as one.", "bands": [{"percent_of_the_conductivity": 8.0, "part_of_the_mean_Hall_coefficient_1e-10_m3_C": 2.26}, {"percent_of_the_conductivity": 46.6, "part_of_the_mean_Hall_coefficient_1e-10_m3_C": 1.44}, {"percent_of_the_conductivity": 45.4, "part_of_the_mean_Hall_coefficient_1e-10_m3_C": -1.82}]}, "magnetoresistance": {"about": "The rise of the resistivity in a field, in % and to no finer than 0.001, for equal paths. It depends only on the field times the path. A mean is over fields and currents along x, y and z. These values have no lab check.", "transverse_mean": {"r²SCAN": {"100 T nm": 3.3, "1000 T nm": 69.0}, "PBEsol": {"100 T nm": 3.5, "1000 T nm": 70.0}, "LAK": {"100 T nm": 3.2, "1000 T nm": 69.0}, "HSE06": {"100 T nm": 3.3, "1000 T nm": 69.0}, "r²SCAN with spin–orbit coupling": {"100 T nm": 3.8, "1000 T nm": 80.0}}, "longitudinal_mean": {"r²SCAN": {"100 T nm": 1.3, "1000 T nm": 19.0}, "PBEsol": {"100 T nm": 1.4, "1000 T nm": 20.0}, "LAK": {"100 T nm": 1.3, "1000 T nm": 18.0}, "HSE06": {"100 T nm": 1.3, "1000 T nm": 19.0}, "r²SCAN with spin–orbit coupling": {"100 T nm": 1.1, "1000 T nm": 17.0}}, "in_r²SCAN_at_100_T_nm": {"field along x": {"current along x": 0.93, "current along y": 3.7, "current along z": 2.4}, "field along y": {"current along x": 2.0, "current along y": 1.6, "current along z": 3.9}, "field along z": {"current along x": 2.2, "current along y": 5.7, "current along z": 1.4}}}, "Fermi_surface": {"r²SCAN": {"rho_lambda_1e-16_ohm_m2": {"along a": 13.2, "along b": 20.6, "along c": 17.0, "mean": 16.4}, "mean_speed_1e5_m_s": 9.34, "ballistic_conductance_1e15_S_m2": {"(001)": 0.443, "(100)": 0.521, "(010)": 0.389, "(110)": 0.518, "(101)": 0.5, "(011)": 0.449, "(111)": 0.498}}, "PBEsol": {"rho_lambda_1e-16_ohm_m2": {"along a": 13.1, "along b": 19.8, "along c": 16.6, "mean": 16.0}, "mean_speed_1e5_m_s": 8.81, "ballistic_conductance_1e15_S_m2": {"(001)": 0.453, "(100)": 0.53, "(010)": 0.401, "(110)": 0.527, "(101)": 0.507, "(011)": 0.46, "(111)": 0.505}}, "LAK": {"rho_lambda_1e-16_ohm_m2": {"along a": 12.8, "along b": 21.4, "along c": 16.9, "mean": 16.3}, "mean_speed_1e5_m_s": 9.4, "ballistic_conductance_1e15_S_m2": {"(001)": 0.442, "(100)": 0.528, "(010)": 0.38, "(110)": 0.524, "(101)": 0.51, "(011)": 0.446, "(111)": 0.507}}, "HSE06": {"rho_lambda_1e-16_ohm_m2": {"along a": 13.0, "along b": 20.7, "along c": 17.1, "mean": 16.3}, "mean_speed_1e5_m_s": 10.3, "ballistic_conductance_1e15_S_m2": {"(001)": 0.442, "(100)": 0.526, "(010)": 0.389, "(110)": 0.523, "(101)": 0.505, "(011)": 0.448, "(111)": 0.502}}, "r²SCAN with spin–orbit coupling": {"rho_lambda_1e-16_ohm_m2": {"along a": 13.3, "along b": 20.9, "along c": 17.7, "mean": 16.7}, "mean_speed_1e5_m_s": 9.12, "ballistic_conductance_1e15_S_m2": {"(001)": 0.427, "(100)": 0.516, "(010)": 0.382, "(110)": 0.513, "(101)": 0.493, "(011)": 0.436, "(111)": 0.491}}}, "at_0_K": {"Hall_coefficient_1e-10_m3_C": {"r²SCAN": {"equal_mean_free_paths": {"field along a": 2.78, "field along b": 0.664, "field along c": 2.83, "mean": 2.09}, "equal_relaxation_times": {"field along a": 0.478, "field along b": 0.114, "field along c": 2.21, "mean": 0.934}}}, "largest_change_of_a_component_with_finer_meshes_and_sheets_in_r²SCAN": {"equal_mean_free_paths": {"1e-10_m3_C": 0.005, "percent_of_the_largest_component": 0.2}, "equal_relaxation_times": {"1e-10_m3_C": 0.005, "percent_of_the_largest_component": 0.2}}}, "copper_calculated_likewise": {"Hall_coefficient_at_295_K_1e-10_m3_C": {"with_the_phonons'_scattering": {"r²SCAN": -0.399, "PBEsol": -0.389, "RPBE": -0.477}, "equal_mean_free_paths": {"r²SCAN": -0.357, "PBEsol": -0.358, "LAK": -0.35, "HSE06": -0.375}, "equal_relaxation_times": {"r²SCAN": -0.452, "PBEsol": -0.453, "LAK": -0.444, "HSE06": -0.472}}, "transverse_magnetoresistance_at_100_T_nm_percent": {"r²SCAN": 0.027, "PBEsol": 0.027, "LAK": 0.027, "HSE06": 0.028}}, "structure_in_r²SCAN": {"conventional_cell": {"lengths_A": [4.4896, 16.7184, 7.557], "angles_deg": [90.0, 90.0, 90.0]}, "primitive_vectors_A": [[2.2448, -8.3592, 0.0], [2.2448, 8.3592, 0.0], [0.0, 0.0, 7.557]], "fractional_sites": [["Ca", 0.6277, 0.3723, 0.25], ["Ca", 0.3723, 0.6277, 0.75], ["Pd", 0.2736, 0.7264, 0.25], ["Pd", 0.7264, 0.2736, 0.75], ["In", 0.0, 0.0, 0.0], ["In", 0.0, 0.0, 0.5], ["In", 0.4346, 0.5654, 0.25], ["In", 0.5654, 0.4346, 0.75], ["In", 0.817, 0.183, 0.0496], ["In", 0.183, 0.817, 0.5496], ["In", 0.817, 0.183, 0.4504], ["In", 0.183, 0.817, 0.9504]]}, "notes_on_the_results": {"doubts": ["In HSE06 the program warned of a possible lower state, with a gap or unpaired spins, though true metals can get that warning too. None was searched for."]}, "run_times": ["r²SCAN relaxation of the crystal, with a search for lower electronic states, in our DFT code (12 atoms): 321 s on 32 vCPUs (AMD EPYC).", "r²SCAN Fermi sheets at 295 K, with their orbits in a magnetic field, in our DFT code (12 atoms): 652 s on 16 vCPUs (Intel Xeon).", "r²SCAN Fermi sheets at 0 K, with their orbits in a magnetic field, in our DFT code, 2 runs (12 atoms): 110 to 342 s each on 16 vCPUs (Intel Xeon).", "PBEsol Fermi sheets at 295 K, with their orbits in a magnetic field, in our DFT code, in which at least one calculation stopped for want of memory: 95 s on 16 vCPUs (AMD EPYC).", "PBEsol Fermi sheets at 295 K, with their orbits in a magnetic field, in our DFT code (12 atoms): 178 s on 16 vCPUs (Intel Xeon).", "LAK Fermi sheets at 295 K, with their orbits in a magnetic field, in our DFT code (12 atoms): 609 s on 16 vCPUs (Intel Xeon).", "HSE06 Fermi sheets at 295 K, with their orbits in a magnetic field, in our DFT code (12 atoms): 313 s on 16 vCPUs (AMD EPYC).", "r²SCAN with spin–orbit coupling Fermi sheets at 295 K, with their orbits in a magnetic field, in our DFT code, in which at least one calculation stopped for want of memory: 384 s on 16 vCPUs (AMD EPYC).", "r²SCAN with spin–orbit coupling Fermi sheets at 295 K, with their orbits in a magnetic field, in our DFT code (12 atoms): 145 s on 16 vCPUs (AMD EPYC).", "PBEsol Fermi sheets at 295 K, for the sum over their triangles, in our DFT code (12 atoms): 41 s on 16 vCPUs (AMD EPYC).", "r²SCAN with spin–orbit coupling Fermi sheets at 295 K, for the sum over their triangles, in our DFT code (12 atoms): 204 s on 16 vCPUs (AMD EPYC)."]}